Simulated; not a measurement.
{"formula": "RbVO2(SeO4)·3H2O", "space_group": "P2_1", "property": "Seebeck coefficient against doping and temperature", "of": {"carriers": "holes"}, "method": {"name": "Boltzmann equation at a constant relaxation time, on r²SCAN's bands with spin–orbit coupling", "program": "The DFT code and BoltzTraP2 26.3.1", "known_error": "In our only tests with gaps over 1 eV in r²SCAN, on three oxides and TiCoSb, whose gaps reach 2.2 eV, it fell short of all 14 measured coefficients, typically by a third. Our checks add no k-points between the lines that a note describes, so a value can occasionally be off by several times what they show, above all where many bands cross near an edge, as in a supercell."}, "notes": ["Each mass is that of one parabolic band with as many holes and the same conductivity or Seebeck coefficient.", "The values without an axis are for grains of all orientations side by side. In so low a symmetry the axes are the conductivity's principal ones, which are found anew at each doping and temperature.", "While one sign of carrier conducts, the coefficient depends on how the relaxation time changes with energy, and not on its length. The second set of values has scattering in proportion to the density of states, which in doped crystals missed measurements by more, nearly always falling short, and sometimes had the wrong sign.", "Doping only moves the Fermi level in the static crystal's bands, which is crude at 10²¹ per cm³. Phonon drag and polarons are left out, and whether the crystal can be so doped or so heated isn't calculated.", "The remaining notes are on the crystal's structure and ground state.", "In a chromate or an alkali metal's vanadate, the gap in r²SCAN can be too wide, as four were by 15 to 23% in our tests."], "caution": "Some of these results are doubtful; see the notes after them.", "structure": {"cell": {"a": 6.376, "b": 9.924, "c": 6.855, "beta": 108.15}, "sites": [["Rb", "2a", 0.1795, 0.0012, 0.1766], ["V", "2a", 0.1239, 0.3469, 0.3886], ["H", "2a", 0.0258, 0.114, 0.6453], ["H", "2a", 0.1872, 0.6162, 0.2774], ["H", "2a", 0.2771, 0.5522, 0.6913], ["H", "2a", 0.3201, 0.4205, 0.8134], ["H", "2a", 0.3925, 0.6782, 0.0878], ["H", "2a", 0.4739, 0.203, 0.6876], ["Se", "2a", 0.4188, 0.8511, 0.7336], ["O", "2a", 0.047, 0.297, 0.1531], ["O", "2a", 0.066, 0.5594, 0.294], ["O", "2a", 0.1655, 0.8778, 0.5705], ["O", "2a", 0.1863, 0.2073, 0.5236], ["O", "2a", 0.2191, 0.4607, 0.6898], ["O", "2a", 0.3773, 0.7112, 0.2157], ["O", "2a", 0.4313, 0.401, 0.415], ["O", "2a", 0.4525, 0.6916, 0.7909], ["O", "2a", 0.4686, 0.9469, 0.9338]], "relaxed_in": "r²SCAN", "starting_structure": "a calculated one from the Materials Project"}, "values": {"net_doping_per_cm3": [1e+18, 1e+19, 1e+20, 1e+21], "seebeck_coefficient_microvolt_per_K": {"300 K": [768, 569, 370, 165], "600 K": [788, 589, 390, 185], "900 K": [820, 622, 423, 224]}, "seebeck_coefficient_with_scattering_by_density_of_states_microvolt_per_K": {"300 K": [750, 552, 353, 149], "600 K": [787, 588, 389, 187], "900 K": [846, 648, 450, 256]}, "seebeck_coefficient_by_axis_microvolt_per_K": {"best conducting": {"300 K": [770, 571, 372, 167], "600 K": [null, null, null, null], "900 K": [null, null, null, null]}, "second": {"300 K": [761, 562, 363, 157], "600 K": [782, 584, 385, 180], "900 K": [818, 619, 421, 223]}, "third": {"300 K": [null, null, null, null], "600 K": [null, null, null, null], "900 K": [null, null, null, 330]}}, "conductivity_over_relaxation_time_1e18_per_ohm_m_s": {"300 K": [0.00061, 0.006, 0.06, 0.52], "600 K": [0.0003, 0.003, 0.029, 0.26], "900 K": [0.00021, 0.0021, 0.02, 0.19]}, "conductivity_over_relaxation_time_by_axis_1e18_per_ohm_m_s": {"best conducting": {"300 K": [0.0011, 0.011, 0.11, 0.94], "600 K": [null, null, null, null], "900 K": [null, null, null, null]}, "second": {"300 K": [0.00062, 0.0062, 0.061, 0.53], "600 K": [0.00029, 0.0029, 0.029, 0.25], "900 K": [0.0002, 0.002, 0.02, 0.18]}, "third": {"300 K": [null, null, null, null], "600 K": [null, null, null, null], "900 K": [null, null, null, 0.059]}}, "fermi_level_below_the_valence_band_top_eV": {"300 K": [-0.2, -0.14, -0.08, -0.02], "600 K": [-0.43, -0.32, -0.2, -0.07], "900 K": [-0.67, -0.49, -0.31, -0.13]}, "conductivity_mass_in_electron_masses": {"300 K": [47, 47, 47, 54], "600 K": [95, 95, 96, 110], "900 K": [140, 140, 140, 150]}, "seebeck_mass_in_electron_masses": {"300 K": [8.4, 8.4, 8.3, 7.0], "600 K": [4.9, 4.9, 4.8, 4.2], "900 K": [4.2, 4.2, 4.2, 3.9]}, "highest_power_factor_over_relaxation_time_1e10_W_per_m_K2_s": {"300 K": 1.5, "600 K": 0.91, "900 K": 0.94}, "doping_at_that_power_factor_per_cm3": {"300 K": 7e+20, "600 K": 8e+20, "900 K": 1e+21}, "seebeck_coefficient_at_that_power_factor_microvolt_per_K": {"300 K": 204, "600 K": 203, "900 K": 224}, "gap_of_these_bands_eV": 3.25}, "ground_state": {"method": "r²SCAN", "program": "dft", "energy_above_hull_meV_per_atom": 1, "magnetic_order": "none"}, "notes_on_the_results": {"notes": ["The holes are so heavy that they may hop rather than move in bands, which the calculation assumes.", "The bands have a gap of 3.25 eV, against a gap of 3.25 eV without spin–orbit coupling.", "Within 0.3 eV of their top, the valence bands have maxima at the zone-boundary point k = (0, 0, 0.5) (one valley), at the zone-boundary point k = (0.5, 0.5, 0) (one valley, 0.04 eV lower) and at the zone-boundary point k = (0.5, 0, −0.5) (one valley, 0.28 eV lower). Here k is in the reciprocal axes of the conventional cell. Valleys with a barrier of under 15 meV between them count as one. Where two bands cross, the interpolation can make the crossing look like a valley.", "The sums count the calculated bands' states within 1.2 eV of the band edges, with BoltzTraP2's limit on the Fermi function's argument (fd._FD_XMAX) set to 60. For the second set, our script finds the mean squared velocity at each energy in bins of 0.005 meV, on up to eight randomly shifted k-meshes.", "BoltzTraP2 interpolated the bands from 294 k-points that symmetry leaves distinct, and misses further points near the edges by about 1 meV. The crystal's lattice planes lie up to 9.9 Å apart, so each k-point near a band edge was put on a line of 12 across the zone, at right angles to those planes. As a check, the sums were repeated with lines of half as many, and with a Fourier series that is smoother from one line to the next, each time with other random shifts. That changes the given tables of Seebeck coefficients and conductivities by 5% or less, with a coefficient's size taken as at least 86 μV/K and at most 500. Any that it changes by over 5%, or doesn't give, is null, as is an axis's coefficient wherever its conductivity is. So is any mass or power factor that rests on one, or itself changes by over 10%, or whose best doping isn't settled.", "The highest power factor is sought among the dopings of 10¹⁷ to 10²¹ per cm³ that give the coefficient the carriers' own sign, and leave the Fermi level within 0.5 eV of the gap. At 900 K it is still rising at one of those limits."]}, "run_times": {"this_property": ["r²SCAN+SOC single point with band energies, 2 runs (36 atoms, 24 k-points): 69 s (bands at 36 k-points) and 3.2 min (bands at 131 k-points) on 16 vCPUs (Intel Xeon).", "r²SCAN+SOC single point with band energies (36 atoms, 24 k-points, bands at 173 k-points): 2.9 min on 16 vCPUs (Intel Xeon).", "BoltzTraP2, band interpolation and Boltzmann transport, 3 runs (36 atoms, 44 bands): from 26 s (152 irreducible k-points) to 31 s (294 irreducible k-points) on 4 vCPUs (AMD EPYC), summing to 87 s.", "BoltzTraP2, band interpolation and search for valleys (36 atoms, 44 bands, 127 irreducible k-points): 3 s on 4 vCPUs (AMD EPYC).", "Together these used 2.0 vCPU-hours."]}}